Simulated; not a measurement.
{"formula": "LiSrIrF6", "space_group": "P312", "property": "refractive index and optical absorption", "method": {"name": "r²SCAN by independent particles, moved to HSE06's gap, without excitons, local fields, phonons or spin–orbit coupling", "program": "dft", "known_error": "In our tests on 54 crystals with direct gaps over 1.2 eV, it missed the refractive index measured below the gap by 3% on average, while Abbe numbers were about a quarter too high, and absorption near the edge was often only half the measured."}, "notes": ["If p, d or f levels of Ir form a band edge, spin–orbit coupling mixes them, which can brighten a weak or forbidden transition, though not one that parity forbids.", "If this gap lies between the filled and the empty d levels of Ir, excitations within that shell can absorb light far below it.", "The onsets share the error of HSE06's gap. We have no test on such crystals, and in our tests on nine compounds of Pd, Pt or Ir without moments, none an oxide, fluoride or chloride, HSE06 missed the measured gap by 0.3 eV on average, either way.", "The remaining notes are on the crystal's structure and ground state.", "In our tests on compounds of Rh, Ir, Pd, Pt or Au with oxygen or a halogen, the gap in r²SCAN was typically 30 to 50% narrower than HSE06's, which may itself be too wide.", "With spin–orbit coupling a gap in r²SCAN is usually too narrow, so it needn't be nearer the real one than the gap without."], "caution": "Some of these results are doubtful; see the notes after them.", "structure": {"cell": {"a": 5.265, "c": 5.269}, "sites": [["Li", "1a", 0, 0, 0], ["Sr", "1d", "1/3", "2/3", 0.5], ["Ir", "1e", "2/3", "1/3", 0], ["F", "6l", 0.3367, 0.0251, 0.79]], "relaxed_in": "r²SCAN", "starting_structure": "a calculated one from the Alexandria database"}, "values": {"refractive_index_at_long_wavelengths": 1.53, "electronic_permittivity": 2.34, "refractive_index_at_589_nm": 1.54, "birefringence_at_long_wavelengths": 0.005, "birefringence_at_589_nm": 0.005, "abbe_number": 74, "onset_of_direct_absorption_at_1_per_μm_eV": 4.85, "onset_above_band_gap_eV": 0.08, "onset_of_direct_absorption_at_10_per_μm_eV": 8.81, "direct_absorption_at_589_nm_per_μm": 0, "efficiency_of_an_ideal_solar_cell_0.5_μm_thick_by_direct_absorption_percent": 0.0}, "ground_state": {"method": "r²SCAN", "program": "dft", "energy_above_hull_meV_per_atom": 41, "magnetic_order": "none"}, "notes_on_the_results": {"notes": ["Every transition is moved up by 1.67 eV, which makes the least direct gap 4.79 eV, as in HSE06. That is also its band gap, to within 0.02 eV.", "The transition across r²SCAN's least direct gap, at L, is forbidden or nearly so: its Kane energy 2|p|²/m is under 0.01 eV. No transition at that point up to 3.0 eV higher has a mean Kane energy of 1 eV.", "The polarisations' onsets lie close together: their spread, from where one reaches 1 per μm to where all do, is 0.05 eV.", "Up to 12 eV, the mean ε₂, smoothed by 0.1 eV, has peaks of 3.4 at 9.5 eV and 5.2 at 10.2 eV.", "Spin–orbit coupling, which is left out, narrows the least direct gap by 0.37 eV, and may move the onsets by as much."]}, "run_times": {"this_property": ["HSE06 single point with band energies (9 atoms, 4×4×4 k-mesh, bands at 3 k-points): 22 s on 16 vCPUs (Intel Xeon).", "r²SCAN single point with independent-particle optics (9 atoms, 150 k-points, 75-point k-mesh for the optics, 74 bands, k·p interpolation between the k-points): 45 s on 4 vCPUs (Intel Xeon).", "r²SCAN single point with independent-particle optics (9 atoms, 150 k-points, 1 k-point for the optics, 25 empty bands): 16 s on 4 vCPUs (Intel Xeon).", "Together these used 9.9 vCPU-minutes."]}}